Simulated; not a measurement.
{"formula": "LiAgCu2O2", "space_group": "Ibam", "property": "orbital make-up of the electronic states", "method": {"name": "r²SCAN, with Löwdin's projections of the states", "program": "our DFT code", "known_error": "In our tests on 61 crystals, our DFT code and VASP agreed within 0.05 eV on a centre and 1 point on a share nine times in ten, but another choice of orbitals often changes a share by 10 to 60% of itself, and typically moves a centre by 0.1 eV, or by 0.3 for an early metal's d and 0.7 for a metal's p."}, "notes": ["Our DFT code projects the states on free atoms' orbitals, made orthogonal by Löwdin's method, and our own script averages over energy, so counts and shares are approximate.", "A shell's centre is the mean energy of the middle 80% of its filled states, over all its element's atoms, and its marks are the means around their 10% and 90% points. Its count includes its share of the bonds, so a formally empty shell has one too.", "What a shell has below the lowest energy that is counted, as in the 2s bands of N, O and F, is left out, so its count can be short.", "Energies are from the valence-band top, and states are counted down to −12 eV. A shell may have gaps between its marks, so its centre is a mean and needn't be a level. Weight in a distant band can pull a mark far out, and the centre too.", "The shares of the highest filled and the lowest empty state are means over any states that are degenerate with them. Those within 0.3 eV can differ, since a flatter band nearby can outweigh that state.", "The remaining notes are on the crystal's structure and ground state.", "r²SCAN binds monovalent Cu in oxides too weakly against divalent Cu and the metal, by about 0.1 eV for each Cu atom in our test against measurement. So it makes Cu₂O unstable against CuO and Cu, though the real one is stable.", "r²SCAN puts Cu's and Ag's filled d levels too high, so such a compound's gap is typically 0.8 to 1.5 eV too narrow, and can close."], "caution": "Some of these results are doubtful; see the notes after them.", "values": {"filled_shells": {"Ag 4d": {"electrons_per_atom": 9.8, "centre_eV": -4.21, "lower_mark_eV": -5.9, "upper_mark_eV": -2.5}, "Cu 3d": {"electrons_per_atom": 9.6, "centre_eV": -2.08, "lower_mark_eV": -4.3, "upper_mark_eV": -1.0}, "O 2p": {"electrons_per_atom": 5.2, "centre_eV": -4.64, "lower_mark_eV": -6.4, "upper_mark_eV": -1.1}}, "shares_within_0.3_eV_of_the_valence_band_top_percent": {"Cu 3d": 60, "O 2p": 26, "Ag 4d": 5, "the rest": 9}, "shares_within_0.3_eV_of_the_conduction_band_bottom_percent": {"O 2p": 24, "Cu 3d": 22, "Ag 4d": 8, "the rest": 47}, "shares_of_the_highest_filled_state_percent": {"Cu 3d": 67, "O 2p": 26, "the rest": 8}, "shares_of_the_lowest_empty_state_percent": {"Cu 3d": 22, "O 2p": 21, "Ag 4d": 8, "the rest": 49}}, "structure": {"cell": {"a": 6.04, "b": 8.94, "c": 5.358}, "sites": [["Li", "4a", 0, 0, 0.25], ["Ag", "4d", 0.5, 0, 0], ["Cu", "8e", 0.25, 0.25, 0.25], ["O", "8j", 0.1759, 0.1168, 0]], "relaxed_in": "r²SCAN", "starting_structure": "a calculated one from the Open Quantum Materials Database"}, "ground_state": {"method": "r²SCAN", "program": "our DFT code", "energy_above_hull_meV_per_atom": 78, "magnetic_order": "none"}, "notes_on_the_results": {"notes": ["The rest of the states lies in shells that aren't named, such as most elements' outer s, or in no orbital, as between the atoms. At the conduction-band bottom it is so large that the named shells are a poor description. Most metals' empty p shells aren't projected on, so their neighbours' counts and shares take in part of that weight."]}, "run_times": {"this_property": ["Our DFT code, r²SCAN single point with density of states (12 atoms, 6×6×6 k-mesh, 12×12×12 k-mesh for the density of states): 22 s on 16 vCPUs (Intel Xeon)."]}}